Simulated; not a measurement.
{"series": "Ions by the loss of OH from HfCp₄₋ₙ(OH)ₙ, in the gas", "what_changes": "the number of Cp ligands that OH replaces, n", "about": "These values are gathered from the members' own records, and the series may have further members that aren't given here. A pair of members is compared in the methods that have both. The methods disagree on it if two put it in opposite orders, each by more than any stated margin, and it's otherwise too close to tell if one is within that margin. Signs are counted likewise. A percentage is null where the mean size is within the margin. Agreement between methods doesn't show that they're right.", "quantities": [{"quantity": "the threshold at 0 K of dissociative attachment, with the electron on what is lost, in eV", "methods_and_checks": ["A threshold is the least energy that an electron has to bring for the parts at rest, with no barrier or resonance calculated, and a negative one means that the step gives out energy. Single points in PySCF, in a triple-zeta basis with diffuse functions (quadruple zeta for CCSD(T)), on ωB97X-D3(BJ) structures, with a shared spin–orbit shift and, unless the value is vertical, zero-point energy. A member may never have been made. Each ion has the lowest form that any start reached. Other isomers weren't searched for, and may lie lower. Thresholds of attachment aren't checked against measurements."], "members": [{"member": "e⁻ + HfCp2(OH)2 → HfCp2(OH) + OH⁻", "ωB97M-V": 3.15, "PBE0-D3(BJ)": 3.08, "r²SCAN-D4": 3.12, "B2GP-PLYP-D3(BJ)": 3.13}, {"member": "e⁻ + HfCp(OH)3 → HfCp(OH)2 + OH⁻", "ωB97M-V": 3.67, "PBE0-D3(BJ)": 3.61, "r²SCAN-D4": 3.63, "B2GP-PLYP-D3(BJ)": 3.64}, {"member": "e⁻ + Hf(OH)4 → Hf(OH)3 + OH⁻", "ωB97M-V": 3.96, "PBE0-D3(BJ)": 3.89, "r²SCAN-D4": 3.89, "B2GP-PLYP-D3(BJ)": 3.92, "CCSD(T)": 3.87}], "agreement": {"margin": 0.05, "all methods": {"on_each_member's_sign": {"agree": 3, "disagree": 0}, "on_each_pair's_order": {"agree": 3, "disagree": 0}}, "PBE0-D3(BJ) against ωB97M-V": {"on_each_member's_sign": {"agree": 3, "disagree": 0}, "on_each_pair's_order": {"agree": 3, "disagree": 0}, "mean_difference": -0.0667, "mean_absolute_difference_as_percent_of_the_mean_size": 1.9, "mean_absolute_difference_in_changes_between_members_as_percent_of_their_mean_size": 1.2}, "r²SCAN-D4 against ωB97M-V": {"on_each_member's_sign": {"agree": 3, "disagree": 0}, "on_each_pair's_order": {"agree": 3, "disagree": 0}, "mean_difference": -0.0467, "mean_absolute_difference_as_percent_of_the_mean_size": 1.3, "mean_absolute_difference_in_changes_between_members_as_percent_of_their_mean_size": 4.9}, "B2GP-PLYP-D3(BJ) against ωB97M-V": {"on_each_member's_sign": {"agree": 3, "disagree": 0}, "on_each_pair's_order": {"agree": 3, "disagree": 0}, "mean_difference": -0.03, "mean_absolute_difference_as_percent_of_the_mean_size": 0.8, "mean_absolute_difference_in_changes_between_members_as_percent_of_their_mean_size": 2.5}}}, {"quantity": "the threshold at 0 K of dissociative ionisation, in eV", "methods_and_checks": ["A threshold is the least energy that an electron has to bring for the parts at rest, with no barrier or resonance calculated, and a negative one means that the step gives out energy. Single points in PySCF, in a triple-zeta basis with diffuse functions (quadruple zeta for CCSD(T)), on ωB97X-D3(BJ) structures, with a shared spin–orbit shift and, unless the value is vertical, zero-point energy. A member may never have been made. Each ion has the lowest form that any start reached. Other isomers weren't searched for, and may lie lower. The check that follows covers only the members that are marked as within it. On 16 measured thresholds of dissociative ionisation (of halomethanes, three hydrides and three carbonyls), ωB97M-V is off by a mean of 0.25 eV (2.1%), which passes the limit of 3% that was set beforehand, as do its trends."], "members": [{"member": "e⁻ + HfCp2(OH)2 → HfCp2(OH)⁺ + OH + 2 e⁻", "ωB97M-V": 10.31, "PBE0-D3(BJ)": 10.16, "r²SCAN-D4": 10.34, "B2GP-PLYP-D3(BJ)": 10.33}, {"member": "e⁻ + HfCp(OH)3 → HfCp(OH)2⁺ + OH + 2 e⁻", "ωB97M-V": 11.19, "PBE0-D3(BJ)": 11.05, "r²SCAN-D4": 11.19, "B2GP-PLYP-D3(BJ)": 11.22}, {"member": "e⁻ + Hf(OH)4 → Hf(OH)3⁺ + OH + 2 e⁻", "ωB97M-V": 12.04, "PBE0-D3(BJ)": 11.89, "r²SCAN-D4": 11.96, "B2GP-PLYP-D3(BJ)": 12.07, "CCSD(T)": 12.1}], "agreement": {"margin": 0.05, "all methods": {"on_each_member's_sign": {"agree": 3, "disagree": 0}, "on_each_pair's_order": {"agree": 3, "disagree": 0}}, "PBE0-D3(BJ) against ωB97M-V": {"on_each_member's_sign": {"agree": 3, "disagree": 0}, "on_each_pair's_order": {"agree": 3, "disagree": 0}, "mean_difference": -0.147, "mean_absolute_difference_as_percent_of_the_mean_size": 1.3, "mean_absolute_difference_in_changes_between_members_as_percent_of_their_mean_size": 0.6}, "r²SCAN-D4 against ωB97M-V": {"on_each_member's_sign": {"agree": 3, "disagree": 0}, "on_each_pair's_order": {"agree": 3, "disagree": 0}, "mean_difference": -0.0167, "mean_absolute_difference_as_percent_of_the_mean_size": 0.3, "mean_absolute_difference_in_changes_between_members_as_percent_of_their_mean_size": 6.4}, "B2GP-PLYP-D3(BJ) against ωB97M-V": {"on_each_member's_sign": {"agree": 3, "disagree": 0}, "on_each_pair's_order": {"agree": 3, "disagree": 0}, "mean_difference": 0.0267, "mean_absolute_difference_as_percent_of_the_mean_size": 0.2, "mean_absolute_difference_in_changes_between_members_as_percent_of_their_mean_size": 0.6}}}, {"quantity": "the threshold at 0 K of dissociative attachment, with the electron on what remains, in eV", "methods_and_checks": ["A threshold is the least energy that an electron has to bring for the parts at rest, with no barrier or resonance calculated, and a negative one means that the step gives out energy. Single points in PySCF, in a triple-zeta basis with diffuse functions (quadruple zeta for CCSD(T)), on ωB97X-D3(BJ) structures, with a shared spin–orbit shift and, unless the value is vertical, zero-point energy. A member may never have been made. Each ion has the lowest form that any start reached. Other isomers weren't searched for, and may lie lower. Thresholds of attachment aren't checked against measurements."], "members": [{"member": "e⁻ + HfCp2(OH)2 → HfCp2(OH)⁻ + OH", "ωB97M-V": 4.9, "PBE0-D3(BJ)": 4.67, "r²SCAN-D4": 4.71, "B2GP-PLYP-D3(BJ)": 4.79}, {"member": "e⁻ + HfCp(OH)3 → HfCp(OH)2⁻ + OH", "ωB97M-V": 5.32, "PBE0-D3(BJ)": 5.11, "r²SCAN-D4": 5.18, "B2GP-PLYP-D3(BJ)": 5.21}, {"member": "e⁻ + Hf(OH)4 → Hf(OH)3⁻ + OH", "ωB97M-V": 5.22, "PBE0-D3(BJ)": 5.05, "r²SCAN-D4": 5.16, "B2GP-PLYP-D3(BJ)": 5.2, "CCSD(T)": 5.11}], "agreement": {"margin": 0.05, "all methods": {"on_each_member's_sign": {"agree": 3, "disagree": 0}, "on_each_pair's_order": {"agree": 2, "disagree": 0, "too_close_to_tell": 1}}, "PBE0-D3(BJ) against ωB97M-V": {"on_each_member's_sign": {"agree": 3, "disagree": 0}, "on_each_pair's_order": {"agree": 3, "disagree": 0}, "mean_difference": -0.203, "mean_absolute_difference_as_percent_of_the_mean_size": 4.0, "mean_absolute_difference_in_changes_between_members_as_percent_of_their_mean_size": 14.3}, "r²SCAN-D4 against ωB97M-V": {"on_each_member's_sign": {"agree": 3, "disagree": 0}, "on_each_pair's_order": {"agree": 2, "disagree": 0, "too_close_to_tell": 1}, "mean_difference": -0.13, "mean_absolute_difference_as_percent_of_the_mean_size": 2.5, "mean_absolute_difference_in_changes_between_members_as_percent_of_their_mean_size": 31.0}, "B2GP-PLYP-D3(BJ) against ωB97M-V": {"on_each_member's_sign": {"agree": 3, "disagree": 0}, "on_each_pair's_order": {"agree": 2, "disagree": 0, "too_close_to_tell": 1}, "mean_difference": -0.08, "mean_absolute_difference_as_percent_of_the_mean_size": 1.6, "mean_absolute_difference_in_changes_between_members_as_percent_of_their_mean_size": 21.4}}}]}